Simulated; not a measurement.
{"material": "amorphous SiO₂/largely crystalline HfO₂ with an oxide layer of 50% Ce and 50% Zr", "family": "dipole layers between amorphous silica and largely crystalline hafnia", "design": {"dopant": "Ce", "codopant": "Zr", "share": 50}, "added_cations_1e14_per_cm2": {"Ce": 3.63, "Zr": 3.63}, "method": "Learned potentials made this structure. NEP89 quenched the two films, and PET-MAD relaxed them, and then, with every mass set to 25 u, melted the middle of the stack at 5000 K, held it at 3200 K for 4.5 ps, cooled it to 1400 K in 9 ps and then to 100 K, and relaxed it. r²SCAN at 500 eV (PAW, Γ point, dipole correction) then relaxed it for up to 12 steps, towards 0.12 eV/Å. Atoms tagged 0 stayed where the potentials put them, and those tagged 2 moved as one body. The undoped stacks' and crystalline oxides' values were calculated beforehand in the DFT code, with the same PAW files. A threshold shift is the vacuum step of a blank, which is the same stack with a layer of HfO₂, less this stack's.", "check_against_measurements": "This method missed its check: for six elements, differences between mean shifts were 0.32 V off, where 0.25 was allowed and predicting no change gives 0.44. That supports a large change's direction, and not its size. The other quantities are unchecked. No measured shift was compared for Ce. No measured shift was compared for Zr.", "limits": "There is no silicon channel, gate metal or fixed charge, and the layer was put at the interface by hand. The potentials have no explicit long-range electrostatics. PET-MAD's energies favour large dipoles more than r²SCAN's do, so it probably exaggerates differences between layers. The slab's free faces can set its gap. The melt's height is fixed by an assumed volume for each oxide, which the added thickness mostly repeats.", "note": "This is one small glass. Its step scatters from glass to glass by 0.6 to 1.2 V, depending on the layer, so only the mean of many is a prediction. A state's shares are as the DFT code divides it among the atoms, and another division would give other shares.", "zero_of_the_shifts": "The blank only adds HfO₂ to HfO₂, which should shift nothing, yet its vacuum step lies 0.26 ± 0.05 V from that of the stack with no layer, for an unknown cause. So the zero of these shifts is unsure by about that much, and those from the blank were mostly more negative than the measured ones.", "threshold_shift_of_all_cells_V": {"mean": -0.404, "standard_error": 0.06, "cells": 124, "mean_from_the_stack_with_no_layer": -0.144}, "r2SCAN": {"vacuum_step_hafnia_less_silica_eV": -2.575, "slab_gap_eV": 1.798, "highest_filled_state_shares": {"O": 0.81, "Si": 0.01, "Hf": 0.0, "Ce": 0.16, "Zr": 0.0}, "lowest_empty_state_shares": {"O": 0.04, "Si": 0.0, "Hf": 0.0, "Ce": 0.95, "Zr": 0.0}, "threshold_shift_V": 1.472, "largest_force_left_eV_per_angstrom": 0.083, "dopants": {"Ce": {"effective_coordination_number": 5.04, "oxygen_bond_angstrom": 2.235, "share_of_its_oxygens_on_Si": 0.43, "share_of_its_oxygens_on_Hf": 0.48}, "Zr": {"effective_coordination_number": 5.19, "oxygen_bond_angstrom": 2.078, "share_of_its_oxygens_on_Si": 0.32, "share_of_its_oxygens_on_Hf": 0.68}}, "Si_O_Si_bridges": 40, "oxygens_on_one_Si": 16, "O_O_bonds": 0}, "structure_from_the_learned_potentials": {"cell_angstrom": [10.5, 10.5, 29.0], "elements": "O Si O Si O O Si Si O Si O Si O O O O Si O O O O Si Si O O O Si O O O O O Si O O O O Si O O O O Si O O Si Si Si O O O Si O O Si O O O O O O Si Si O O O O O Si Si Si Si O O O O O Hf O Hf O Hf O O O O Hf O O O Hf O O O Hf Hf O O O O O Hf O O O Hf O O O O O Hf Hf Hf Hf Hf Hf O O Hf O O O O Hf Hf O Hf O O Hf O Hf O O O O Hf Hf Hf O O O O Ce O O O Ce Zr O Zr Ce O Zr O O O O O O Zr O O O Ce O O", "tags": "110001111000001110101000011001101010100010010100000011001001111111111100121211121111221212211211111221221222122112122122212212122222111122121211111111111111111111111111", "positions_angstrom": [[10.079, 9.22, 10.932], [6.797, 1.081, 10.355], [5.775, 4.204, 5.357], [0.482, 7.724, 6.0], [7.397, 4.171, 7.367], [3.055, 3.809, 9.755], [3.854, 0.888, 11.452], [0.804, 8.293, 11.523], [1.351, 4.447, 11.537], [7.151, 4.893, 5.92], [1.87, 5.605, 8.236], [2.647, 4.184, 8.246], [4.549, 8.046, 6.258], [10.038, 4.964, 7.232], [7.022, 2.437, 9.469], [5.879, 6.155, 11.014], [5.828, 7.072, 9.716], [0.224, 9.252, 5.456], [7.325, 7.81, 9.694], [6.677, 8.81, 7.371], [5.388, 1.308, 11.113], [1.114, 0.074, 5.908], [10.056, 5.0, 5.6], [2.691, 8.866, 8.161], [0.391, 0.531, 7.277], [0.259, 6.858, 12.022], [2.781, 3.69, 11.358], [0.072, 7.45, 7.576], [1.223, 1.496, 5.127], [10.243, 5.728, 9.752], [1.608, 8.994, 12.736], [8.544, 4.627, 5.096], [3.159, 8.822, 9.714], [0.797, 4.043, 5.12], [2.733, 2.053, 11.548], [3.434, 2.932, 5.411], [6.723, 10.327, 9.36], [5.918, 7.465, 6.889], [4.088, 4.281, 7.51], [10.306, 6.548, 5.118], [7.553, 5.726, 18.069], [8.363, 1.619, 7.462], [0.286, 5.98, 8.256], [10.299, 0.709, 12.506], [2.669, 10.062, 5.962], [1.488, 4.715, 15.393], [9.507, 0.617, 8.084], [7.537, 9.067, 8.717], [5.611, 6.534, 8.181], [2.092, 7.518, 5.948], [8.942, 9.605, 8.189], [4.738, 3.371, 6.314], [8.027, 0.641, 11.385], [9.895, 1.036, 9.638], [7.131, 2.637, 7.851], [1.788, 3.089, 7.374], [9.272, 4.729, 12.077], [5.706, 2.26, 7.084], [6.842, 6.506, 5.952], [4.435, 6.501, 14.309], [3.303, 10.291, 10.401], [9.654, 0.309, 11.086], [5.072, 9.841, 13.696], [4.584, 8.111, 9.875], [3.93, 4.163, 12.41], [1.934, 8.013, 10.39], [8.374, 0.851, 16.494], [3.968, 0.41, 13.024], [7.656, 2.3, 16.695], [0.038, 5.395, 11.34], [1.808, 2.898, 5.736], [3.081, 8.616, 6.596], [0.332, 1.107, 15.054], [1.966, 9.062, 23.9], [10.321, 3.319, 18.948], [5.466, 9.06, 23.896], [0.15, 8.437, 18.056], [0.05, 7.1, 19.805], [0.314, 0.401, 18.169], [3.717, 2.663, 23.462], [8.726, 8.212, 19.639], [3.699, 1.603, 19.699], [8.996, 5.634, 20.271], [3.52, 5.524, 18.2], [3.719, 4.132, 22.071], [7.218, 4.131, 22.08], [7.208, 6.887, 16.091], [1.975, 6.62, 23.844], [5.485, 5.522, 20.158], [0.216, 4.135, 22.083], [7.216, 2.658, 23.467], [8.298, 2.386, 13.837], [5.554, 7.978, 19.659], [8.966, 6.618, 23.851], [3.656, 6.811, 19.726], [0.326, 1.59, 19.796], [1.909, 8.066, 19.899], [8.633, 3.507, 16.151], [2.019, 2.742, 20.071], [1.97, 3.811, 23.892], [7.22, 1.406, 21.88], [5.269, 9.359, 18.279], [3.725, 6.661, 21.886], [0.209, 1.409, 21.885], [1.984, 5.528, 20.267], [5.469, 5.25, 22.368], [0.214, 9.381, 22.086], [7.219, 6.659, 21.889], [5.466, 2.684, 19.805], [3.715, 9.381, 22.079], [8.964, 3.81, 23.9], [9.342, 4.607, 17.707], [3.622, 7.621, 15.866], [3.718, 7.912, 23.473], [1.938, 9.467, 18.377], [0.216, 7.914, 23.48], [8.966, 5.251, 22.376], [1.972, 0.226, 20.172], [5.468, 1.367, 23.832], [7.216, 7.911, 23.476], [3.715, 1.406, 21.88], [8.967, 0.566, 20.095], [7.218, 9.378, 22.082], [5.468, 6.617, 23.846], [8.998, 9.807, 18.108], [0.215, 2.663, 23.47], [3.53, 8.099, 18.007], [5.467, 10.494, 22.363], [0.218, 6.662, 21.894], [8.964, 9.062, 23.904], [1.965, 10.498, 22.369], [5.464, 3.809, 23.893], [7.269, 6.737, 19.823], [7.682, 2.708, 18.332], [5.352, 0.19, 20.235], [0.287, 5.931, 18.246], [1.965, 1.371, 23.837], [8.965, 10.498, 22.37], [7.009, 1.373, 19.796], [1.969, 5.251, 22.37], [1.894, 8.884, 16.24], [8.962, 1.368, 23.843], [6.115, 2.615, 16.284], [8.458, 8.382, 16.802], [8.627, 0.404, 14.166], [0.36, 4.448, 14.293], [6.438, 0.021, 14.194], [1.753, 6.366, 15.624], [1.548, 10.405, 14.239], [5.914, 6.807, 12.942], [7.315, 7.406, 14.222], [1.907, 4.224, 18.623], [4.902, 4.04, 14.402], [10.114, 9.015, 14.728], [0.01, 7.671, 16.07], [3.691, 0.167, 18.183], [3.528, 2.967, 18.127], [7.029, 10.36, 18.409], [6.758, 4.86, 13.77], [5.648, 8.137, 16.686], [0.908, 4.084, 16.789], [8.876, 4.264, 13.98], [5.675, 5.369, 16.299], [4.044, 9.274, 14.86], [2.949, 4.03, 15.154], [5.417, 4.165, 18.036], [5.367, 8.686, 12.613], [9.174, 5.991, 15.907]]}, "structure_after_r2SCAN": {"cell_angstrom": [10.5, 10.5, 29.0], "elements": "O Si O Si O O Si Si O Si O Si O O O O Si O O O O Si Si O O O Si O O O O O Si O O O O Si O O O O Si O O Si Si Si O O O Si O O Si O O O O O O Si Si O O O O O Si Si Si Si O O O O O Hf O Hf O Hf O O O O Hf O O O Hf O O O Hf Hf O O O O O Hf O O O Hf O O O O O Hf Hf Hf Hf Hf Hf O O Hf O O O O Hf Hf O Hf O O Hf O Hf O O O O Hf Hf Hf O O O O Ce O O O Ce Zr O Zr Ce O Zr O O O O O O Zr O O O Ce O O", "tags": "110001111000001110101000011001101010100010010100000011001001111111111100121211121111221212211211111221221222122112122122212212122222111122121211111111111111111111111111", "positions_angstrom": [[10.005, 9.243, 10.958], [6.705, 1.084, 10.335], [5.775, 4.204, 5.357], [0.482, 7.724, 6.0], [7.397, 4.171, 7.367], [3.003, 3.864, 9.767], [3.718, 0.959, 11.411], [0.731, 8.306, 11.544], [1.095, 4.396, 11.483], [7.151, 4.893, 5.92], [1.87, 5.605, 8.236], [2.647, 4.184, 8.246], [4.549, 8.046, 6.258], [10.038, 4.964, 7.232], [6.978, 2.441, 9.471], [5.724, 6.201, 10.995], [5.78, 7.119, 9.695], [0.224, 9.252, 5.456], [7.289, 7.83, 9.717], [6.677, 8.81, 7.371], [5.277, 1.308, 11.079], [1.114, 0.074, 5.908], [10.056, 5.0, 5.6], [2.691, 8.866, 8.161], [0.391, 0.531, 7.277], [0.169, 6.866, 12.008], [2.568, 3.746, 11.312], [0.072, 7.45, 7.576], [1.223, 1.496, 5.127], [10.161, 5.786, 9.716], [1.466, 9.001, 12.804], [8.544, 4.627, 5.096], [3.106, 8.856, 9.717], [0.797, 4.043, 5.12], [2.591, 2.12, 11.488], [3.434, 2.932, 5.411], [6.701, 10.335, 9.336], [5.918, 7.465, 6.889], [4.088, 4.281, 7.51], [10.306, 6.548, 5.118], [7.036, 5.978, 17.948], [8.363, 1.619, 7.462], [0.286, 5.98, 8.256], [10.195, 0.803, 12.472], [2.669, 10.062, 5.962], [1.02, 4.902, 15.279], [9.507, 0.617, 8.084], [7.537, 9.067, 8.717], [5.611, 6.534, 8.181], [2.092, 7.518, 5.948], [8.942, 9.605, 8.189], [4.738, 3.371, 6.314], [7.929, 0.635, 11.384], [9.845, 1.05, 9.643], [7.131, 2.637, 7.851], [1.788, 3.089, 7.374], [8.979, 4.86, 11.934], [5.706, 2.26, 7.084], [6.842, 6.506, 5.952], [3.964, 6.656, 14.258], [3.178, 10.341, 10.388], [9.566, 0.325, 11.074], [4.728, 9.954, 13.705], [4.562, 8.193, 9.858], [3.652, 4.33, 12.373], [1.895, 8.051, 10.434], [7.861, 1.089, 16.403], [3.73, 0.588, 13.014], [7.102, 2.517, 16.55], [-0.155, 5.435, 11.299], [1.808, 2.898, 5.736], [3.081, 8.616, 6.596], [-0.177, 1.131, 15.039], [1.377, 9.358, 23.759], [9.735, 3.57, 18.814], [4.877, 9.356, 23.755], [-0.401, 8.683, 17.908], [-0.523, 7.362, 19.649], [-0.246, 0.643, 18.04], [3.128, 2.959, 23.321], [8.137, 8.47, 19.45], [3.117, 1.861, 19.554], [8.418, 5.928, 20.158], [2.971, 5.786, 18.069], [3.13, 4.428, 21.93], [6.63, 4.427, 21.939], [6.73, 7.096, 15.975], [1.386, 6.916, 23.703], [4.92, 5.779, 20.01], [-0.373, 4.431, 21.942], [6.627, 2.954, 23.325], [7.929, 2.524, 13.65], [4.974, 8.25, 19.582], [8.377, 6.914, 23.71], [3.083, 7.082, 19.59], [-0.256, 1.847, 19.649], [1.335, 8.336, 19.76], [8.063, 3.725, 15.995], [1.434, 3.007, 19.935], [1.381, 4.107, 23.751], [6.631, 1.702, 21.739], [4.708, 9.597, 18.166], [3.136, 6.957, 21.744], [-0.38, 1.705, 21.744], [1.406, 5.806, 20.132], [4.88, 5.546, 22.227], [-0.375, 9.677, 21.945], [6.63, 6.955, 21.748], [4.9, 2.929, 19.689], [3.126, 9.677, 21.938], [8.375, 4.106, 23.759], [8.805, 4.844, 17.53], [3.142, 7.767, 15.78], [3.129, 8.208, 23.331], [1.374, 9.72, 18.234], [-0.373, 8.21, 23.338], [8.377, 5.547, 22.234], [1.398, 0.497, 20.035], [4.879, 1.663, 23.691], [6.628, 8.207, 23.335], [3.126, 1.702, 21.739], [8.389, 0.838, 19.969], [6.63, 9.674, 21.94], [4.879, 6.913, 23.704], [8.438, 10.058, 17.907], [-0.374, 2.959, 23.329], [2.986, 8.355, 17.905], [4.878, 10.79, 22.222], [-0.37, 6.958, 21.753], [8.375, 9.358, 23.763], [1.376, 10.794, 22.228], [4.875, 4.105, 23.751], [6.702, 7.014, 19.682], [7.077, 2.948, 18.181], [4.774, 0.448, 20.093], [-0.256, 6.17, 18.119], [1.376, 1.667, 23.695], [8.376, 10.794, 22.228], [6.44, 1.605, 19.649], [1.38, 5.547, 22.229], [1.401, 9.076, 16.108], [8.374, 1.664, 23.702], [5.562, 2.783, 16.108], [7.976, 8.654, 16.568], [8.318, 0.524, 14.083], [-0.1, 4.627, 14.182], [6.119, 0.075, 14.193], [1.279, 6.547, 15.52], [1.212, 10.574, 14.15], [5.448, 6.92, 12.858], [6.831, 7.576, 14.11], [1.347, 4.484, 18.5], [4.479, 4.174, 14.386], [9.704, 9.119, 14.489], [-0.459, 7.877, 15.917], [3.129, 0.418, 18.049], [2.979, 3.225, 18.01], [6.467, 10.585, 18.271], [6.349, 5.025, 13.722], [5.172, 8.267, 16.676], [0.389, 4.295, 16.672], [8.422, 4.402, 13.791], [5.18, 5.542, 16.218], [3.662, 9.451, 14.868], [2.473, 4.197, 15.085], [4.874, 4.415, 17.975], [4.918, 8.806, 12.587], [8.694, 6.208, 15.802]]}, "run_times": ["melt and quench of 2 cells with the learned potential PET-MAD, 64 runs (168 atoms): 3,961 to 6,236 s each on 4 vCPUs (AMD EPYC, Intel Xeon).", "r²SCAN relaxation, 126 runs (168 atoms): 419 to 7,261 s each on 16 vCPUs (AMD EPYC, Intel Xeon).", "HSE06 single point, 4 runs (168 atoms): 572 to 2,660 s each on 16 vCPUs (AMD EPYC, Intel Xeon).", "r²SCAN relaxation, with no result as it passed its time limit: 21,604 s on 16 vCPUs (AMD EPYC)."]}